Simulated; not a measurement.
{"formula": "Ca2Ag", "space_group": "P-62m", "property": "Bader charges", "method": {"name": "r²SCAN, with Bader's analysis of the density", "program": "our DFT code", "known_error": "In our tests on over 100 crystals, our DFT code's and VASP's mean charges of an element differed by 0.01 e in the median, and by about 0.3 e at most, in perchlorates, where our DFT code's match a calculation with all the electrons."}, "notes": ["Sites are numbered by element in the order of the structure's list, and are given only where an element's atoms differ by 0.05 e or more.", "A Bader charge is not an oxidation state: in a salt it's usually smaller, and in an alloy it also counts how the atoms share the space.", "Our own script averages the atoms' charges, and gives any maximum of the density on a bond between two like atoms of a non-metal or metalloid to those atoms.", "Electrons between the atoms, as in an electride, count as an atom's unless the density has a maximum there."], "values": {"mean_charges_e": {"Ca": 1.23, "Ag": -2.47}, "charges_of_unlike_sites_e": {"Ca1": 1.27, "Ca2": 1.2, "Ag1": -2.85, "Ag2": -2.28}, "mean_basin_volumes_Å3": {"Ca": 18.3, "Ag": 55.1}}, "structure": {"cell": {"a": 8.236, "c": 4.684}, "sites": [["Ca", "3f", 0.4075, 0, 0], ["Ca", "3g", 0.7423, 0, 0.5], ["Ag", "1a", 0, 0, 0], ["Ag", "2d", "1/3", "2/3", 0.5]], "relaxed_in": "r²SCAN", "starting_structure": "a calculated one from the Alexandria database"}, "ground_state": {"method": "r²SCAN", "program": "our DFT code", "energy_above_hull_meV_per_atom": 22, "magnetic_order": "none"}, "notes_on_the_results": {"notes": ["The remaining notes are on the crystal's structure and ground state.", "Another structure of this formula, one from Alexandria in space group Pnma, lies 12 meV per atom below the crystal."]}, "run_times": {"this_property": ["Our DFT code, r²SCAN single point with Bader charges (9 atoms, 396 k-points): 41 s on 4 vCPUs (Intel Xeon)."]}}